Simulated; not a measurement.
{"formula": "BaLaAuTe3", "space_group": "Pnma", "property": "spin–orbit splittings at the band edges", "method": {"name": "r²SCAN with spin–orbit coupling", "program": "dft", "known_error": "In our tests on 11 semiconductors with no atom heavier than tellurium, r²SCAN's split-off energies were typically 5% under the measured ones (in Carrier and Wei, arXiv:cond-mat/0403409), while its gaps are usually too narrow, and its spin splittings have had only one test against measurement (Sakano et al., arXiv:1205.3005)."}, "notes": ["The bands, and so the gap, were made self-consistent with spin–orbit coupling, with no atom moved.", "The crystal has an inversion, which with time reversal keeps every level twofold, so no band's spins are split.", "Coordinates of k are in the reciprocal axes of the conventional cell.", "The remaining notes are on the crystal's structure and ground state.", "Without spin–orbit coupling, a narrow gap in r²SCAN+rVV10 of a compound of Sb, Te, Hg or Tl can be too wide as well as too narrow.", "With spin–orbit coupling a gap in r²SCAN+rVV10 is usually too narrow, so it needn't be nearer the real one than the gap without."], "caution": "Some of these results are doubtful; see the notes after them.", "structure": {"cell": {"a": 11.786, "b": 4.556, "c": 15.02}, "sites": [["Ba", "4c", 0.2368, 0.25, 0.0039], ["La", "4c", 0.4883, 0.25, 0.2468], ["Au", "4c", 0.2531, 0.25, 0.717], ["Te", "4c", 0.0709, 0.25, 0.6019], ["Te", "4c", 0.2403, 0.25, 0.3301], ["Te", "4c", 0.4474, 0.25, 0.609]], "relaxed_in": "r²SCAN+rVV10", "starting_structure": "a calculated one from the Open Quantum Materials Database"}, "values": {"r²SCAN_gap_without_the_coupling_eV": 1.14, "r²SCAN_gap_with_the_coupling_eV": 0.99, "valence_top_at": "Γ", "conduction_bottom_at": "near k = (0, 0, 0.17)", "valence_spin_splitting_meV": 0, "valence_spin_splitting_coefficient_α_eV_Å": 0, "conduction_spin_splitting_meV": 0, "conduction_spin_splitting_coefficient_α_eV_Å": 0}, "ground_state": {"method": "r²SCAN+rVV10", "program": "dft", "energy_above_hull_meV_per_atom": 0, "magnetic_order": "none"}, "notes_on_the_results": {"notes": ["Without the coupling, the valence edge at Γ has three levels within 194 meV. With it, the second pair of levels there lies 125 meV lower than the first, and the third 335 meV lower. The closest fit to one threefold level has a split-off energy of 238 meV. That doesn't count as a value, since without the coupling another level lies only 131 meV beyond them, and may be among those pairs.", "Without the coupling, the conduction edge isn't a threefold level that lies clear of the other bands, so it gets no split-off energy.", "The remaining notes are on the crystal's structure and ground state.", "The ground state's band edges weren't searched for again with spin–orbit coupling, so its gap with that may be too wide."]}, "run_times": {"this_property": ["r²SCAN single point (24 atoms, 12 k-points): 42 s on 4 vCPUs (Intel Xeon).", "r²SCAN single point (24 atoms, 60 k-points): 21 s on 16 vCPUs (Intel Xeon).", "r²SCAN single point with band energies (24 atoms, 12 k-points, bands at 36 k-points): 37 s on 16 vCPUs (Intel Xeon).", "r²SCAN single point with band energies, 2 runs (24 atoms, 12 k-points): 49 s (bands at 4 k-points) and 58 s (bands at 7 k-points) on 4 vCPUs (Intel Xeon).", "r²SCAN+SOC single point with band energies (24 atoms, 12 k-points, with a search for the band edges over many further k-points): 2.1 min on 16 vCPUs (Intel Xeon).", "Together these used 60 vCPU-minutes."]}}